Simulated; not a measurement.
{"formula": "PrRh2Sn4", "space_group": "Pnma", "property": "Bader charges", "method": {"name": "r²SCAN, with Bader's analysis of the density", "program": "our DFT code", "known_error": "In our tests on ten compounds of lanthanides with 4f in the core, our DFT code's charge on the lanthanide was 0.03 to 0.08 e higher than VASP's, and no other element's differed by more."}, "notes": ["Sites are numbered by element in the order of the structure's list, and are given only where an element's atoms differ by 0.05 e or more.", "A Bader charge is not an oxidation state: in a salt it's usually smaller, and in an alloy it also counts how the atoms share the space.", "Our own script averages the atoms' charges, and gives any maximum of the density on a bond between two like atoms of a non-metal or metalloid to those atoms.", "Electrons between the atoms, as in an electride, count as an atom's unless the density has a maximum there.", "The values leave out spin–orbit coupling.", "The remaining notes are on the crystal's structure and ground state.", "Pr is calculated as trivalent, with its 4f electrons held in the core, so their moment and levels are left out. Its PAW file is pslibrary's, regenerated with an added f projector that was set by agreement with VASP.", "The ground state's values with spin–orbit coupling are our DFT code's without it, plus the changes that VASP finds in r²SCAN, since our DFT code can't add it with our PAW files that hold 4f electrons in the core."], "structure": {"cell": {"a": 18.576, "b": 4.497, "c": 7.222}, "sites": [["Pr", "4c", 0.1417, 0.25, 0.0004], ["Rh", "4c", 0.2121, 0.25, 0.5154], ["Rh", "4c", 0.4662, 0.25, 0.7529], ["Sn", "4c", 0.067, 0.25, 0.4773], ["Sn", "4c", 0.3038, 0.25, 0.2214], ["Sn", "4c", 0.3187, 0.25, 0.8031], ["Sn", "4c", 0.4687, 0.25, 0.3678]], "relaxed_in": "r²SCAN", "starting_structure": "a calculated one from the Materials Project"}, "values": {"mean_charges_e": {"Pr": 1.42, "Rh": -1.04, "Sn": 0.17}, "charges_of_unlike_sites_e": {"Sn1": 0.48, "Sn2": 0.02, "Sn3": 0.15, "Sn4": 0.01}, "mean_basin_volumes_Å3": {"Pr": 20.8, "Rh": 21.2, "Sn": 21.9}}, "ground_state": {"method": "r²SCAN", "program": "our DFT code", "energy_above_hull_meV_per_atom": 0, "magnetic_order_without_4f_moments": "none"}, "run_times": {"this_property": ["Our DFT code, r²SCAN single point with Bader charges (28 atoms, 160 k-points): 80 s on 16 vCPUs (Intel Xeon)."]}}